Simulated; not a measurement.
{"formula": "K2SrGaBr5", "space_group": "Cmc2_1", "property": "electric field gradients and quadrupole couplings", "method": {"name": "r²SCAN+rVV10", "program": "dft", "known_error": "In our tests on 74 crystals, 83 quadrupole couplings of various elements lay typically 10% from the measured ones, and within 25% four times in five, though small ones can be far off."}, "notes": ["The gradients are for atoms at rest. Vzz is the tensor's principal value of largest size. A coupling is the size of eQVzz/h, for the isotope's tabulated quadrupole moment Q (Stone, IAEA, INDC(NDS)-0833, 2021). A site's number counts its element's sites in the structure's order.", "The remaining notes are on the crystal's structure and ground state.", "The gap of a halide in r²SCAN+rVV10 is typically 25 to 35% too narrow, by our tests."], "caution": "Some of these results are doubtful; see the notes after them.", "values": {"sites": {"K1": {"Vzz_1e21_V_per_m2": -1.1, "asymmetry": 0.75, "isotope": "39K", "quadrupole_coupling_size_MHz": 1.61, "highest_NQR_line_MHz": 0.876}, "K2": {"Vzz_1e21_V_per_m2": -0.99, "asymmetry": 0.4, "isotope": "39K", "quadrupole_coupling_size_MHz": 1.44, "highest_NQR_line_MHz": 0.74}, "Sr": {"Vzz_1e21_V_per_m2": 2.02, "asymmetry": 0.7, "isotope": "87Sr", "quadrupole_coupling_size_MHz": 14.9, "highest_NQR_line_MHz": 2.38}, "Ga": {"Vzz_1e21_V_per_m2": -3.75, "asymmetry": 0.24, "isotope": "69Ga", "quadrupole_coupling_size_MHz": 15.5, "highest_NQR_line_MHz": 7.83}, "Br1": {"Vzz_1e21_V_per_m2": 2.75, "asymmetry": 0.17, "Vzz_axis": "at 65° to its shortest bond (to Sr)", "isotope": "79Br", "quadrupole_coupling_size_MHz": 20.5, "highest_NQR_line_MHz": 10.3}, "Br2": {"Vzz_1e21_V_per_m2": -4.83, "asymmetry": 0.32, "Vzz_axis": "at 66° to its shortest bond (to Sr)", "isotope": "79Br", "quadrupole_coupling_size_MHz": 36.1, "highest_NQR_line_MHz": 18.3}, "Br3": {"Vzz_1e21_V_per_m2": 2.31, "asymmetry": 0.98, "isotope": "79Br", "quadrupole_coupling_size_MHz": 17.3, "highest_NQR_line_MHz": 9.92}, "Br4": {"Vzz_1e21_V_per_m2": 4.35, "asymmetry": 0.45, "Vzz_axis": "along its bonds to Ga and Sr", "isotope": "79Br", "quadrupole_coupling_size_MHz": 32.5, "highest_NQR_line_MHz": 16.8}, "Br5": {"Vzz_1e21_V_per_m2": 1.11, "asymmetry": 0.37, "Vzz_axis": "at 13° to its shortest bond (to Ga)", "isotope": "79Br", "quadrupole_coupling_size_MHz": 8.25, "highest_NQR_line_MHz": 4.22}}}, "structure": {"cell": {"a": 4.486, "b": 19.102, "c": 14.753}, "sites": [["K", "4a", 0, 0.0838, 0], ["K", "4a", 0, 0.1301, 0.3574], ["Sr", "4a", 0, 0.2283, 0.628], ["Ga", "4a", 0, 0.4553, 0.2084], ["Br", "4a", 0, 0.0772, 0.5802], ["Br", "4a", 0, 0.2575, 0.9861], ["Br", "4a", 0, 0.2942, 0.2644], ["Br", "4a", 0, 0.383, 0.6658], ["Br", "4a", 0, 0.4956, 0.8929]], "relaxed_in": "r²SCAN+rVV10", "starting_structure": "a calculated one from the Alexandria database"}, "ground_state": {"method": "r²SCAN+rVV10", "program": "dft", "energy_above_hull_meV_per_atom": 114, "magnetic_order": "none"}, "notes_on_the_results": {"notes": ["By Löwdin's projections, Br1's p orbital along the axis of Vzz holds 1.80 electrons, and the two across it 1.81 each on average; Br2's p orbital along the axis of Vzz holds 1.88 electrons, and the two across it 1.84 each on average; Br4's p orbital along the axis of Vzz holds 1.79 electrons, and the two across it 1.89 each on average. These counts move charge from anions to cations, so they compare only between sites with like neighbours, and to about 0.03 electron. In our tests an imbalance of under 0.2 electron followed the gradient poorly.", "Where the asymmetry is near 1, Vzz's sign and axis say little."]}, "run_times": {"this_property": ["r²SCAN+rVV10 single point with electric field gradients (18 atoms, 80 k-points): 35 s on 16 vCPUs (Intel Xeon).", "r²SCAN+rVV10 single point (18 atoms, 80 k-points): 49 s on 16 vCPUs (Intel Xeon).", "Together these used 22 vCPU-minutes."]}}